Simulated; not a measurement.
{"material": "amorphous Sb₃₅As₁₇Te₄₈", "family": "infrared chalcogenide glasses", "design": {"base": "Te", "second": "As", "second_percent": 17, "third": "Sb", "third_percent": 35, "fourth": null, "fourth_percent": 0}, "nominal_atomic_percent": {"As": 17.0, "Sb": 35.0, "Te": 48.0}, "method": "A learned potential (a NEP) cooled 6 melts of about 100 atoms (starting temperature 1200 K) at 0.7 to 2.1 K/ps, under 0.3 GPa, and another, PET-MAD, annealed them. r²SCAN+rVV10 then relaxed each glass's atoms and volume at 0 K. The melts were cooled under a load, which was chosen to bring six trial glasses near their measured densities. So fast a quench leaves more disorder than a real glass has, and the composition may really crystallise or unmix. The cells were relaxed in r²SCAN+rVV10 at one k-point, without spin, first by VASP and then more tightly by our DFT code, which moved a cell's atoms by up to 0.21 Å. The density, the neighbours, the spectrum and HSE06's levels are our DFT code's, of the cells as it left them. The moduli, the formation energy and any dielectric constant are VASP's, of the cells as VASP had left them. A cell counts as relaxed if no force is over 0.15 eV/Å. A learned potential proposes how the ions follow a strain or a field, and directions in which it slides are pinned. That can leave one cell's modulus a fifth too high. The moduli are Voigt's averages, an upper bound. Neighbours are counted within 0.4 Å of the sum of their covalent radii but not across four-membered rings, and their means are over the atoms. The mean bond length averages each kind of bond's median. The formation energy is from the elements' crystals and molecules, whose runs had their own cutoff and k-meshes, with no correction. The electrons' responses are plain r²SCAN's. The spectrum is our DFT code's, of independent electrons on a 2×2×2 mesh, with the empty bands raised by HSE06's shift. Tauc's line is fitted where α is 100,000 to 400,000 per cm. The index is at 1550 nm, from that spectrum alone. The index leaves out the defects' absorption, below the Tauc gap or under 0.25 eV in r²SCAN. A nearly gapless cell's index can be a fifth from the others'. The gap between a cell's HSE06 levels is left out where its gap at Γ in r²SCAN+rVV10 is under 0.25 eV, as such a cell may have a lower state with spin. In plain r²SCAN the mean gap of the cells whose HSE06 gaps are given is 0.44 eV at Γ, but 0.21 eV on the spectrum's mesh, so a gap at Γ can overstate a cell's band gap.", "check_against_measurements": {"summary": "Against measurements on chalcogenide films and glasses, this method's mean error, and its root-mean-square error in a change, were: density 3% low and 4% (32 cases, and 1 with no value); Young's modulus 14% low and 20% (32 cases); index 7% high and 11% (18 cases); dielectric constant κ 4% high and 24% (8 cases, and 2 with no value); Tauc gap 22% low and 29% (27 cases). Over amorphous materials of all sorts, they were 1% high and 2% for 50 bond lengths, and 1% high and 13% for 53 coordination numbers. Between like materials the Tauc gap did no better than predicting no change. There were too few cases to judge dielectric constant κ. No formation energy or thermal conductivity was compared. The check didn't have our DFT code's relaxation, spectra and levels, so the errors with those are untested.", "properties": {"density": {"bar": "met", "least_change_taken_as_resolved": "10%"}, "Young's modulus": {"bar": "missed, with an error in a change of 20%, against a bar of 13% and 44% for predicting no change", "least_change_taken_as_resolved": "22%"}, "refractive index": {"bar": "missed, with an error in a change of 11%, against a bar of 3.5% and 22% for predicting no change", "least_change_taken_as_resolved": "13%"}, "mean bond length": {"bar": "missed, with an error in a change of 2.7% among films, against a bar of 2% and 22% for predicting no change", "least_change_taken_as_resolved": "4%"}, "mean coordination number": {"bar": "missed, with an error in a change of 13% (15% among films), against a bar of 10% and 69% for predicting no change", "least_change_taken_as_resolved": "17%"}}, "failed": {"Tauc gap, between like materials": "an error in a change of 29%, against a bar of 9% and 24% for predicting no change"}}, "density_g_per_cm3": {"mean": 5.799, "standard_error": 0.022, "cells": 6}, "youngs_modulus_gpa": null, "refractive_index": {"mean": 4.97, "standard_error": 0.108, "cells": 6}, "static_dielectric_constant": {"mean": 42.072, "standard_error": 4.069, "cells": 2}, "tauc_gap_ev": {"mean": 0.612, "standard_error": 0.039, "cells": 6}, "mean_coordination": {"mean": 2.69, "standard_error": 0.017, "cells": 6}, "mean_bond_length_angstrom": {"mean": 2.807, "standard_error": 0.005, "cells": 6}, "formation_energy_ev_per_atom": {"mean": 0.045, "standard_error": 0.003, "cells": 6}, "reuss_lower_bound_on_youngs_modulus_gpa": null, "neighbours": {"As": {"As": {"number": 1.196, "median_distance_angstrom": 2.484}, "Sb": {"number": 1.157, "median_distance_angstrom": 2.707}, "Te": {"number": 0.725, "median_distance_angstrom": 2.644}}, "Sb": {"As": {"number": 0.562, "median_distance_angstrom": 2.707}, "Sb": {"number": 0.362, "median_distance_angstrom": 2.931}, "Te": {"number": 2.329, "median_distance_angstrom": 2.884}}, "Te": {"As": {"number": 0.257, "median_distance_angstrom": 2.644}, "Sb": {"number": 1.698, "median_distance_angstrom": 2.884}, "Te": {"number": 0.188, "median_distance_angstrom": 2.844}}}, "spectrum": {"note": "Near and below the gap it includes the defect states that so fast a quench leaves. There one cell's transition can dominate, and so coarse a mesh can exaggerate it.", "photon_energy_ev": [0.1, 0.6, 1.1, 1.6, 2.1, 2.6, 3.1, 3.6], "epsilon_2": [0.0, 6.467, 9.813, 17.992, 22.227, 22.46, 19.596, 15.72]}, "each_cells_hse06_gap_between_levels_at_gamma_ev": [null, 0.439, 0.718, 0.652, 0.636, null], "hse06_shift_of_the_spectrum_ev": 0.238, "each_cells_refractive_index": [4.824, 5.146, 5.306, 4.801, 5.131, 4.61], "notes_on_the_results": {"why_null": "Values of youngs_modulus_gpa and reuss_lower_bound_on_youngs_modulus_gpa that aren't known to be sound are left out.", "remarks": ["3 of the 6 melts showed Bragg peaks at first, and ended amorphous only when cooled again, faster.", "Cell 1 gave no response to a field. As VASP had left it, its gap in r²SCAN is under 0.25 eV, which is too narrow for a finite field.", "Cell 2 gave no response to a field. As VASP had left it, its gap in r²SCAN is under 0.25 eV, which is too narrow for a finite field.", "HSE06's highest filled and lowest empty levels at Γ may be a defect's.", "HSE06's shift is how much further apart it puts the six levels on each side of the gap, on average, than r²SCAN does.", "Tauc's line is fitted to the cells' mean r²SCAN spectrum of independent electrons, raised by HSE06's shift, where α is 100,000 to 400,000 cm⁻¹.", "The cells that have a spectrum have a mean density of 5.799 g/cm³.", "These cells' mean spectrum absorbs at the index's wavelength (α is about 50,000 cm⁻¹), so that figure is the real part."]}, "run_times": ["melt and quench on a learned NEP in LAMMPS, and an anneal on PET-MAD-S 1.6, 6 runs (100 atoms): 1,143 to 1,389 s each on 4 vCPUs (AMD EPYC).", "r²SCAN+rVV10 relaxation in our DFT code, 6 runs (100 atoms): 89 to 169 s each on 8 vCPUs (AMD EPYC, Intel Xeon).", "r²SCAN optical spectrum and HSE06 levels in our DFT code, 6 runs (100 atoms): 126 to 323 s each on 16 vCPUs (AMD EPYC, Intel Xeon)."]}